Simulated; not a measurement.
{"formula": "Tl2CO3", "space_group": "C2/m", "property": "band gap under pressure", "method": {"name": "r²SCAN+rVV10, from cells of slightly less and more volume with the shape and atoms relaxed, at 0 K", "program": "dft", "known_error": "In our tests of r²SCAN on nine mostly stiff crystals without moments, the gap's dE/d ln V was on average 1.0 eV from the measured one and its dE/dP 7 meV per GPa, though a soft crystal's error per GPa can be many times that."}, "notes": ["Its molecules, chains or layers are only weakly bound to one another, so the modulus, and any slope per GPa, is rough.", "The slopes leave out spin–orbit coupling, which can change them.", "The remaining notes are on the crystal's structure and ground state.", "The gap in r²SCAN+rVV10 is typically 20 to 30% too narrow, by our tests.", "With spin–orbit coupling a gap in r²SCAN+rVV10 is usually too narrow, so it needn't be nearer the real one than the gap without."], "values": {"gap_slope_with_pressure_meV_per_GPa": -112, "gap_slope_with_log_volume_eV": 2.78, "least_direct_gap_slope_with_log_volume_eV": 2.07, "hydrostatic_bulk_modulus_GPa": 24.8}, "structure": {"cell": {"a": 12.233, "b": 5.34, "c": 7.462, "beta": 122.83}, "sites": [["Tl", "4i", 0.0825, 0, 0.3056], ["Tl", "4i", 0.3652, 0, 0.2401], ["C", "4i", 0.3386, 0, 0.8064], ["O", "4i", 0.3333, 0, 0.6302], ["O", "8j", 0.1582, 0.2906, 0.103]], "relaxed_in": "r²SCAN+rVV10", "starting_structure": "a calculated one from the Materials Project"}, "ground_state": {"method": "r²SCAN+rVV10", "program": "dft", "energy_above_hull_meV_per_atom": 0, "band_gap_eV": 3.03, "band_gap_with_spin_orbit_eV": 2.9, "magnetic_order": "none"}, "notes_on_the_results": {"notes": ["With 2% less and more volume (steps of 0.02 in ln V), and the shape and atoms relaxed, the pressure changes by +0.54 and −0.45 GPa, which is a bulk modulus of 24.8 GPa. Each 1% of volume changes a by 0.39%, b by 0.25% and c by 0.28%, and the angles too.", "The r²SCAN+rVV10 gap changes by −56 meV when squeezed and by +55 meV when stretched, so dE/d ln V is 2.78 eV and dE/dP is −112.1 meV per GPa.", "The least direct gap changes by −42 meV when squeezed and by +41 meV when stretched, so its dE/d ln V is 2.07 eV and its dE/dP is −83.7 meV per GPa."]}, "run_times": {"this_property": ["r²SCAN+rVV10 relaxation in a fixed cell, 9 runs (12 atoms, 192 k-points): from 11 s (1 step) to 31 s (7 steps) on 16 vCPUs (AMD EPYC), summing to 2.8 min.", "r²SCAN+rVV10 single point with band energies, 3 runs (12 atoms, 45 k-points, bands at 51 k-points): 5 to 8 s each on 16 vCPUs (AMD EPYC), summing to 18 s.", "Together these used 49 vCPU-minutes."]}}